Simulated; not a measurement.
{"material": "amorphous SiO₂/largely crystalline HfO₂ with an oxide layer of 75% Pm and 25% W", "family": "dipole layers between amorphous silica and largely crystalline hafnia", "design": {"dopant": "W", "codopant": "Pm", "share": 75}, "added_cations_1e14_per_cm2": {"Pm": 5.44, "W": 1.81}, "method": "Learned potentials made this structure. NEP89 quenched the two films, and PET-MAD relaxed them, and then, with every mass set to 25 u, melted the middle of the stack at 5000 K, held it at 3200 K for 4.5 ps, cooled it to 1400 K in 9 ps and then to 100 K, and relaxed it. r²SCAN in our DFT code at 500 eV (PAW, Γ point, dipole correction) then relaxed it for up to 12 steps, towards 0.12 eV/Å. Atoms tagged 0 stayed where the potentials put them, and those tagged 2 moved as one body. The undoped stacks' and crystalline oxides' values were calculated beforehand in our DFT code, with the same PAW files. A threshold shift is the vacuum step of a blank, which is the same stack with a layer of HfO₂, less this stack's. The learned potential is poor for open 4f shells, so it melted La in place of Pm, and only the DFT relaxation tells the two apart. There Pm is trivalent, with its 4f electrons held in the core, so their levels are left out of the gap.", "check_against_measurements": "This method missed its check: for six elements, differences between mean shifts were 0.32 V off, where 0.25 was allowed and predicting no change gives 0.44. That supports a large change's direction, and not its size. The other quantities are unchecked. No measured shift was compared for Pm. No measured shift was compared for W.", "limits": "There is no silicon channel, gate metal or fixed charge, and the layer was put at the interface by hand. The potentials have no explicit long-range electrostatics. PET-MAD's energies favour large dipoles more than r²SCAN's do, so it probably exaggerates differences between layers. The slab's free faces can set its gap. The melt's height is fixed by an assumed volume for each oxide, which the added thickness mostly repeats.", "note": "This is one small glass. Its step scatters from glass to glass by 0.6 to 1.2 V, depending on the layer, so only the mean of many is a prediction. A state's shares are as our DFT code divides it among the atoms, and another division would give other shares.", "caution": "Some of these results are doubtful; see the notes after them.", "zero_of_the_shifts": "The blank only adds HfO₂ to HfO₂, which should shift nothing, yet its vacuum step lies 0.26 ± 0.05 V from that of the stack with no layer, for an unknown cause. So the zero of these shifts is unsure by about that much, and those from the blank were mostly more negative than the measured ones.", "threshold_shift_of_all_cells_V": {"mean": -0.418, "standard_error": 0.075, "cells": 128, "mean_from_the_stack_with_no_layer": -0.153}, "r2SCAN": {"vacuum_step_hafnia_less_silica_eV": -2.127, "slab_gap_eV": 3.226, "highest_filled_state_shares": {"O": 0.94, "Si": 0.01, "Hf": 0.04, "W": 0.0, "Pm": 0.0}, "lowest_empty_state_shares": {"O": 0.4, "Si": 0.0, "Hf": 0.05, "W": 0.52, "Pm": 0.03}, "threshold_shift_V": 1.176, "largest_force_left_eV_per_angstrom": 0.098, "dopants": {"Pm": {"effective_coordination_number": 5.72, "oxygen_bond_angstrom": 2.381, "share_of_its_oxygens_on_Si": 0.26, "share_of_its_oxygens_on_Hf": 0.7}, "W": {"effective_coordination_number": 4.56, "oxygen_bond_angstrom": 1.83, "share_of_its_oxygens_on_Si": 0.0, "share_of_its_oxygens_on_Hf": 0.7}}, "Si_O_Si_bridges": 43, "oxygens_on_one_Si": 10, "O_O_bonds": 0}, "structure_from_the_learned_potentials": {"cell_angstrom": [10.5, 10.5, 30.0], "elements": "O O O O Si O O Si O O O Si O O Si O O Si O O O O O O O O O O Si O Si O Si O O Si O Si O O O O Si O Si O O Si O O Si Si Si O O Si O O O O O Si Si O Si Si O Si Si Si O O O O O O O O O O Hf Hf Hf Hf Hf O Hf O O Hf Hf O O O O O O O O Hf O O O Hf Hf O Hf O O Hf Hf O Hf O O Hf O O O O O O Hf O O Hf Hf Hf O O Hf Hf Hf O Hf O O O O O O O O O O O O W O O Pm O O O O O Pm O Pm Pm O O Pm W O O Pm", "tags": "01000010101100001000110010110110011101110110101010101000111111100011011021212121222121112212122222112212122111122221211112211211211122221111122111111111111111111111111", "positions_angstrom": [[1.927, 1.31, 7.836], [8.744, 8.426, 13.508], [3.949, 4.829, 6.065], [0.362, 1.265, 5.716], [1.901, 1.433, 6.204], [4.692, 8.739, 5.581], [5.13, 0.753, 12.245], [2.369, 4.428, 6.195], [6.703, 5.853, 13.102], [0.579, 6.617, 7.639], [1.8, 1.43, 15.287], [5.583, 5.755, 11.981], [9.398, 4.539, 7.416], [5.057, 4.369, 8.266], [8.849, 8.543, 6.261], [2.846, 0.21, 5.689], [2.712, 8.811, 10.994], [0.757, 1.27, 8.953], [10.086, 7.746, 5.54], [2.122, 8.178, 6.06], [0.363, 8.963, 12.066], [7.308, 3.17, 13.536], [7.41, 8.107, 5.628], [7.438, 3.297, 8.642], [5.542, 2.504, 10.213], [5.612, 6.641, 6.875], [4.649, 7.819, 9.482], [2.8, 6.279, 10.833], [5.364, 5.053, 6.835], [2.9, 3.739, 10.77], [4.844, 1.14, 10.707], [6.166, 9.104, 7.699], [8.04, 3.655, 7.164], [1.918, 2.011, 12.619], [0.198, 4.981, 9.773], [9.195, 7.812, 9.382], [9.86, 1.13, 8.148], [1.12, 9.037, 10.609], [4.23, 6.911, 16.018], [0.85, 2.371, 10.109], [2.357, 2.89, 5.642], [8.604, 8.577, 10.756], [9.454, 5.393, 10.753], [6.804, 4.389, 6.354], [2.18, 2.343, 11.047], [1.598, 4.3, 7.651], [4.966, 7.3, 11.87], [5.981, 8.136, 6.392], [9.82, 1.325, 17.293], [1.528, 5.65, 5.44], [8.535, 7.943, 15.106], [9.491, 1.085, 6.561], [6.066, 3.827, 9.449], [8.904, 10.156, 6.109], [3.611, 9.394, 7.887], [0.962, 7.053, 6.122], [3.23, 1.212, 10.542], [0.311, 7.953, 9.703], [8.626, 6.295, 9.635], [0.946, 10.402, 9.817], [6.098, 5.039, 10.579], [9.476, 8.088, 12.093], [2.845, 4.971, 11.808], [8.875, 8.168, 7.835], [4.966, 9.235, 8.778], [0.256, 5.11, 8.154], [4.301, 4.934, 12.547], [8.689, 2.975, 12.625], [3.306, 9.262, 6.288], [3.766, 7.564, 10.801], [5.341, 10.414, 9.775], [8.444, 2.309, 6.341], [2.638, 6.65, 24.498], [2.68, 0.112, 20.903], [2.634, 1.401, 24.5], [1.504, 0.359, 18.598], [6.136, 9.09, 24.556], [9.878, 8.091, 19.921], [4.383, 1.44, 22.546], [6.139, 5.66, 20.838], [9.636, 5.279, 23.026], [4.386, 2.694, 24.13], [0.887, 7.942, 24.128], [1.367, 2.109, 17.096], [7.885, 7.943, 24.128], [0.868, 5.588, 18.896], [0.752, 6.802, 20.448], [3.758, 9.174, 17.165], [7.885, 1.443, 22.545], [0.886, 2.692, 24.129], [3.098, 9.446, 19.124], [2.637, 9.091, 24.56], [7.382, 8.956, 15.576], [0.888, 4.164, 22.74], [0.882, 1.442, 22.544], [2.636, 3.842, 24.558], [9.635, 6.647, 24.498], [7.883, 6.693, 22.543], [6.848, 1.567, 18.108], [3.768, 4.873, 16.406], [6.134, 6.65, 24.498], [9.636, 3.838, 24.551], [1.866, 6.143, 16.351], [2.638, 0.029, 23.031], [4.668, 1.657, 20.48], [6.136, 1.401, 24.5], [6.136, 5.279, 23.027], [2.901, 2.692, 20.519], [9.561, 5.333, 20.962], [7.854, 4.578, 20.121], [2.332, 4.216, 19.295], [7.886, 9.416, 22.74], [6.136, 0.03, 23.03], [9.637, 9.087, 24.551], [6.137, 3.841, 24.555], [7.779, 1.181, 20.139], [4.384, 6.691, 22.541], [6.336, 2.796, 20.428], [8.576, 2.961, 19.105], [3.024, 3.952, 14.926], [6.174, 0.194, 20.955], [4.386, 4.164, 22.741], [4.386, 7.941, 24.128], [5.084, 0.232, 14.951], [2.526, 7.857, 20.323], [7.886, 2.694, 24.129], [4.268, 6.572, 20.313], [1.13, 1.393, 20.386], [4.386, 9.414, 22.741], [3.882, 5.469, 18.656], [1.306, 3.311, 14.149], [7.085, 4.759, 14.706], [9.638, 0.029, 23.028], [0.89, 9.415, 22.742], [2.636, 5.279, 23.028], [7.886, 4.166, 22.739], [9.716, 0.64, 20.728], [8.02, 5.978, 18.809], [0.795, 2.854, 19.063], [5.014, 8.232, 19.551], [2.569, 5.412, 20.957], [9.636, 1.397, 24.501], [0.885, 6.69, 22.544], [9.865, 3.348, 13.664], [7.674, 1.323, 15.713], [5.607, 4.488, 15.889], [0.512, 3.63, 16.17], [2.68, 7.814, 16.32], [1.641, 8.284, 17.876], [1.618, 4.808, 12.805], [5.881, 10.114, 16.999], [8.768, 4.079, 11.383], [8.584, 1.429, 12.216], [8.297, 6.325, 15.233], [9.751, 6.483, 11.951], [8.229, 3.903, 16.452], [7.494, 7.949, 20.284], [2.978, 3.271, 17.583], [7.062, 0.354, 13.512], [3.199, 0.197, 13.813], [4.393, 0.542, 18.882], [2.224, 8.67, 14.854], [10.049, 9.456, 17.988], [8.239, 2.231, 17.129], [9.822, 8.06, 16.112], [7.901, 9.91, 19.008], [9.992, 5.627, 16.976]]}, "structure_after_r2SCAN": {"cell_angstrom": [10.5, 10.5, 30.0], "elements": "O O O O Si O O Si O O O Si O O Si O O Si O O O O O O O O O O Si O Si O Si O O Si O Si O O O O Si O Si O O Si O O Si Si Si O O Si O O O O O Si Si O Si Si O Si Si Si O O O O O O O O O O Hf Hf Hf Hf Hf O Hf O O Hf Hf O O O O O O O O Hf O O O Hf Hf O Hf O O Hf Hf O Hf O O Hf O O O O O O Hf O O Hf Hf Hf O O Hf Hf Hf O Hf O O O O O O O O O O O O W O O Pm O O O O O Pm O Pm Pm O O Pm W O O Pm", "tags": "01000010101100001000110010110110011101110110101010101000111111100011011021212121222121112212122222112212122111122221211112211211211122221111122111111111111111111111111", "positions_angstrom": [[1.927, 1.31, 7.836], [8.783, 8.594, 13.44], [3.949, 4.829, 6.065], [0.362, 1.265, 5.716], [1.901, 1.433, 6.204], [4.692, 8.739, 5.581], [5.269, 0.799, 12.256], [2.369, 4.428, 6.195], [6.774, 5.902, 13.008], [0.579, 6.617, 7.639], [1.928, 1.739, 15.205], [5.618, 5.781, 11.92], [9.398, 4.539, 7.416], [5.057, 4.369, 8.266], [8.849, 8.543, 6.261], [2.846, 0.21, 5.689], [2.755, 8.814, 10.909], [0.757, 1.27, 8.953], [10.086, 7.746, 5.54], [2.122, 8.178, 6.06], [0.42, 8.956, 12.03], [7.296, 3.185, 13.405], [7.41, 8.107, 5.628], [7.438, 3.297, 8.642], [5.548, 2.514, 10.202], [5.612, 6.641, 6.875], [4.724, 7.804, 9.451], [2.866, 6.291, 10.67], [5.364, 5.053, 6.835], [2.935, 3.751, 10.66], [4.89, 1.147, 10.722], [6.166, 9.104, 7.699], [8.04, 3.655, 7.164], [1.928, 2.19, 12.613], [0.225, 5.012, 9.774], [9.222, 7.831, 9.367], [9.86, 1.13, 8.148], [1.163, 9.039, 10.576], [4.413, 7.111, 15.656], [0.864, 2.372, 10.105], [2.357, 2.89, 5.642], [8.636, 8.628, 10.712], [9.477, 5.435, 10.742], [6.804, 4.389, 6.354], [2.203, 2.384, 11.02], [1.598, 4.3, 7.651], [4.979, 7.314, 11.842], [5.981, 8.136, 6.392], [10.07, 1.61, 17.17], [1.528, 5.65, 5.44], [8.582, 8.168, 15.038], [9.491, 1.085, 6.561], [6.075, 3.833, 9.435], [8.904, 10.156, 6.109], [3.611, 9.394, 7.887], [0.962, 7.053, 6.122], [3.264, 1.206, 10.669], [0.339, 7.964, 9.672], [8.646, 6.319, 9.624], [0.974, 10.411, 9.808], [6.148, 5.054, 10.538], [9.5, 8.151, 12.047], [2.889, 5.011, 11.657], [8.875, 8.168, 7.835], [4.966, 9.235, 8.778], [0.256, 5.11, 8.154], [4.321, 4.95, 12.44], [8.755, 3.055, 12.615], [3.306, 9.262, 6.288], [3.809, 7.581, 10.746], [5.329, 10.416, 9.779], [8.444, 2.309, 6.341], [2.988, 7.046, 24.24], [2.98, 0.482, 20.654], [2.984, 1.796, 24.243], [1.71, 0.745, 18.384], [6.485, 9.486, 24.299], [10.285, 8.449, 19.608], [4.732, 1.836, 22.289], [6.524, 5.973, 20.603], [9.986, 5.675, 22.768], [4.736, 3.089, 23.873], [1.237, 8.338, 23.87], [1.556, 2.503, 16.968], [8.234, 8.339, 23.87], [1.188, 5.96, 18.629], [1.139, 7.166, 20.172], [4.187, 9.196, 17.111], [8.235, 1.839, 22.288], [1.236, 3.088, 23.871], [3.223, 9.879, 18.796], [2.986, 9.486, 24.302], [7.438, 9.219, 15.452], [1.237, 4.56, 22.482], [1.232, 1.837, 22.287], [2.986, 4.237, 24.3], [9.984, 7.043, 24.241], [8.233, 7.088, 22.286], [7.083, 1.866, 17.972], [4.016, 5.123, 16.129], [6.484, 7.045, 24.24], [9.986, 4.234, 24.294], [1.95, 6.585, 16.075], [2.988, 0.425, 22.774], [4.998, 2.008, 20.208], [6.485, 1.796, 24.243], [6.485, 5.675, 22.77], [3.245, 3.055, 20.273], [9.908, 5.725, 20.714], [8.194, 4.845, 19.93], [2.661, 4.6, 19.076], [8.235, 9.811, 22.483], [6.486, 0.425, 22.773], [9.986, 9.483, 24.294], [6.486, 4.237, 24.297], [8.11, 1.453, 19.942], [4.733, 7.086, 22.284], [6.647, 3.161, 20.211], [8.899, 3.214, 18.952], [3.045, 4.245, 14.755], [6.456, 0.571, 20.71], [4.735, 4.559, 22.483], [4.735, 8.337, 23.87], [5.285, 0.651, 15.035], [2.96, 8.22, 19.948], [8.236, 3.089, 23.871], [4.705, 6.946, 20.003], [1.435, 1.782, 20.188], [4.736, 9.809, 22.484], [4.203, 5.832, 18.373], [1.306, 3.574, 14.043], [7.353, 4.845, 14.552], [9.987, 0.424, 22.771], [1.239, 9.811, 22.484], [2.986, 5.674, 22.77], [8.235, 4.561, 22.482], [10.05, 0.96, 20.542], [8.408, 6.221, 18.572], [1.077, 3.268, 18.936], [5.768, 8.415, 19.353], [2.916, 5.809, 20.704], [9.986, 1.792, 24.243], [1.235, 7.086, 22.286], [9.77, 3.71, 13.726], [7.958, 1.558, 15.59], [5.807, 4.589, 15.653], [0.631, 3.989, 16.08], [2.947, 8.109, 16.06], [1.858, 8.781, 17.526], [1.613, 4.942, 12.616], [6.136, 10.393, 16.969], [8.815, 4.089, 11.329], [8.848, 1.487, 12.36], [8.393, 6.551, 15.164], [9.721, 6.53, 11.952], [8.429, 4.19, 16.381], [7.945, 8.123, 19.996], [3.225, 3.61, 17.377], [7.162, 0.558, 13.57], [3.445, 0.649, 13.845], [4.635, 0.85, 18.614], [2.61, 9.102, 14.638], [10.29, 9.818, 17.757], [8.481, 2.504, 16.988], [9.856, 8.333, 16.067], [8.23, 10.199, 18.803], [10.148, 5.983, 16.822]]}, "notes_on_the_results": {"known_limit": "Where our DFT code holds a lanthanide's 4f shell in the core, it uses pslibrary's PAW files with an added f projector. That projector was set by agreement with VASP, so a repeat in VASP isn't wholly independent. "}, "run_times": ["melt and quench of 2 cells with the learned potential PET-MAD, 64 runs (167 atoms): 3,200 to 5,192 s each on 4 vCPUs (AMD EPYC, Intel Xeon).", "r²SCAN relaxation in our DFT code, 128 runs (167 atoms): 168 to 844 s each on 16 vCPUs (AMD EPYC, Intel Xeon).", "HSE06 single point in our DFT code, 4 runs (167 atoms): 476 to 1,114 s each on 16 vCPUs (AMD EPYC, Intel Xeon)."]}